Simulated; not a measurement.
{"formula": "CsScUS5", "space_group": "Cmcm", "property": "orbital make-up of the electronic states", "method": {"name": "r²SCAN+rVV10, with Löwdin's projections of the states", "program": "our DFT code", "known_error": "In our tests on 61 crystals, our DFT code and VASP agreed within 0.05 eV on a centre and 1 point on a share nine times in ten, but another choice of orbitals often changes a share by 10 to 60% of itself, and typically moves a centre by 0.1 eV, or by 0.3 for an early metal's d and 0.7 for a metal's p."}, "notes": ["Our DFT code projects the states on free atoms' orbitals, made orthogonal by Löwdin's method, and our own script averages over energy, so counts and shares are approximate.", "A shell's centre is the mean energy of the middle 80% of its filled states, over all its element's atoms, and its marks are the means around their 10% and 90% points. Its count includes its share of the bonds, so a formally empty shell has one too.", "Energies are from the valence-band top, and states are counted down to −12 eV, or −17 for Cs 5p, Sc 3d, U 6d and S 3p. A shell may have gaps between its marks, so its centre is a mean and needn't be a level. Weight in a distant band can pull a mark far out, and the centre too.", "In reality the 5f states of U are much changed by spin–orbit coupling and by correlation, which are left out, so their figures are only a rough guide.", "The shares of the highest filled and the lowest empty state are means over any states that are degenerate with them. Those within 0.3 eV can differ, since a flatter band nearby can outweigh that state.", "The rest of the states lies in shells that aren't named, such as most elements' outer s, or in no orbital, as between the atoms. Most metals' empty p shells aren't projected on, so their neighbours' counts and shares take in part of that weight.", "The empty d shell of Cs isn't projected on, so the other atoms' shares take in part of that weight.", "The d shells of Sc and U are wide enough to take in part of the neighbours' states, so their weight in the filled states can be too high.", "These states are calculated without spin–orbit coupling, which would split Cs 5p.", "The remaining notes are on the crystal's structure and ground state.", "A partly filled 5f shell has several states in r²SCAN, and a calculation can end in one that is up to 0.1 eV per atom above the lowest, with another gap and another ranking of the magnetic orders.", "The ground state's moments on uranium are the spins alone, without the orbital moments that spin–orbit coupling brings. The real moments on uranium, and their order, may be quite different, or they may vanish.", "r²SCAN puts the filled 5f levels of uranium too high and the empty ones too low, so the real gap may be much wider than r²SCAN's.", "With spin–orbit coupling a gap in r²SCAN+rVV10 is usually too narrow, so it needn't be nearer the real one than the gap without.", "r²SCAN+rVV10 can choose the wrong magnetic order, or give one to a crystal that really has none."], "values": {"filled_shells": {"Cs 5p": {"electrons_per_atom": 6.0, "centre_eV": -8.68, "lower_mark_eV": -9.1, "upper_mark_eV": -8.1}, "Sc 3d": {"electrons_per_atom": 1.6, "centre_eV": null, "lower_mark_eV": null, "upper_mark_eV": -1.8}, "U 6d": {"electrons_per_atom": 2.4, "centre_eV": null, "lower_mark_eV": null, "upper_mark_eV": -2.1}, "U 5f": {"electrons_per_atom": 2.9, "centre_eV": -0.9, "lower_mark_eV": -3.0, "upper_mark_eV": -0.1}, "S 3p": {"electrons_per_atom": 4.5, "centre_eV": -3.11, "lower_mark_eV": -5.2, "upper_mark_eV": -1.5}}, "shares_within_0.3_eV_of_the_valence_band_top_percent": {"U 5f": 87, "S 3p": 9, "U 6d": 2, "Sc 3d": 1, "the rest": 1}, "shares_within_0.3_eV_of_the_conduction_band_bottom_percent": {"U 5f": 80, "S 3p": 9, "Sc 3d": 4, "U 6d": 4, "the rest": 2}, "shares_of_the_highest_filled_state_percent": {"U 5f": 90, "S 3p": 9, "the rest": 1}, "shares_of_the_lowest_empty_state_percent": {"U 5f": 69, "Sc 3d": 12, "S 3p": 9, "U 6d": 5, "the rest": 4}}, "structure": {"cell": {"a": 3.883, "b": 20.915, "c": 10.113}, "sites": [["Cs", "4c", 0, 0.1619, 0.25], ["Sc", "4a", 0, 0, 0], ["U", "4c", 0, 0.3837, 0.25], ["S", "4c", 0, 0.9777, 0.25], ["S", "8f", 0, 0.1995, 0.6468], ["S", "8f", 0, 0.4177, 0.5153]], "relaxed_in": "r²SCAN+rVV10", "starting_structure": "a calculated one, made by putting other elements into a structure from the Materials Project or the Crystallography Open Database and relaxing it with the learned potential PET-OMat"}, "ground_state": {"method": "r²SCAN+rVV10", "program": "our DFT code", "energy_above_hull_meV_per_atom": 0, "magnetic_order": "antiferromagnetic"}, "notes_on_the_results": {"notes": ["Part of Sc 3d lies far down, among the s bands, which pull its lower mark down to −9.6 eV, and can pull its centre too, which comes out at −3.30 eV, so neither is given as a value.", "Part of U 6d lies far down, among the s bands, which pull its lower mark down to −13.2 eV, and can pull its centre too, which comes out at −5.21 eV, so neither is given as a value.", "The highest energy at which Cs 5p holds most of the states is −8.11 eV, and the next band begins 2.30 eV above that."]}, "run_times": {"this_property": ["Our DFT code, r²SCAN+rVV10 single point with density of states, with its SCF unconverged (32 atoms, 8×8×8 k-mesh, 15×15×15 k-mesh for the density of states, spin-polarised): 25 min on 32 vCPUs (Intel Xeon).", "Our DFT code, r²SCAN+rVV10 single point with density of states (32 atoms, 8×8×8 k-mesh, 15×15×15 k-mesh for the density of states, spin-polarised): 38 min on 32 vCPUs (AMD EPYC).", "Together these used 34 vCPU-hours."]}}